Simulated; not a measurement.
{"formula": "Co9Se8", "space_group": "Fm-3m", "property": "magnetic ground state among collinear orders", "method": {"name": "r²SCAN", "program": "dft", "known_error": "On metals of V to Ni other than oxides and halides in our tests, it told rightly whether a magnet has a net moment or is an antiferromagnet in 82 of 96, made strong magnets' net moments 14% too large on average, and gave moments to 13 of 22 that have no magnetic order. Its competing phases and elements may have used one too. Put on one zero, their energies agreed within 0.13 meV per atom in nine of ten, but about one magnetic run in fifty ended in another state."}, "notes": ["The moments are spins alone, and a site's is that within a sphere whose radius is about 0.4 of its atom's shortest bond.", "A label such as Co1 counts that element's sites, in the structure's order.", "The polarisation is averaged over about 0.1 eV.", "Moments that are too large can reverse the polarisation's sign, as they do in iron.", "In our tests r²SCAN made most magnetic metals' net moments too large, a few by over half. A weak moment can be several times too large, and even a large one may not be real.", "r²SCAN puts the magnetic metals Cr, Fe and Co too low in energy beside many of their compounds, so this crystal's energy above the hull may be too high."], "caution": "Some of these results are doubtful; see the notes after them.", "values": {"magnetic_order": "ferrimagnetic", "kind_of_order_is_decided_in_this_method": false, "net_moment_μB_per_formula_unit": 0.56, "magnetisation_T": 0.023, "site_moments_μB": {"Co1": 1.1, "Co2": [1.2, -1.28]}, "spin_polarisation_at_fermi_level_percent": 18, "list_of_orders": [{"order": "spins opposed in half of the Co2–Co2 pairs at 2.52 Å, half of the Co1–Co2 pairs at 4.29 Å and half of the Co2–Co2 pairs at 4.51 Å", "energy_meV_per_magnetic_atom": -18.7}, {"order": "the ground state's order (spins opposed in 2/3 of the Co2–Co2 pairs at 2.52 Å, half of the Co1–Co2 pairs at 4.29 Å and none of the Co2–Co2 pairs at 4.51 Å)", "energy_meV_per_magnetic_atom": -18.6}, {"order": "spins opposed in 2/3 of the Co2–Co2 pairs at 2.52 Å, half of the Co1–Co2 pairs at 4.29 Å and 2/3 of the Co2–Co2 pairs at 4.51 Å", "energy_meV_per_magnetic_atom": -17.7}, {"order": "spins opposed in all of the Co2–Co2 pairs at 2.52 Å, half of the Co1–Co2 pairs at 4.29 Å and 1/3 of the Co2–Co2 pairs at 4.51 Å", "energy_meV_per_magnetic_atom": -13.2}, {"order": "spins opposed in none of the Co2–Co2 pairs at 2.52 Å, all of the Co1–Co2 pairs at 4.29 Å and none of the Co2–Co2 pairs at 4.51 Å (0.7 to 1.2 μB on Co)", "energy_meV_per_magnetic_atom": 0}]}, "structure": {"cell": {"a": 10.42}, "sites": [["Co", "4a", 0, 0, 0], ["Co", "32f", 0.378, 0.378, 0.378], ["Se", "8c", 0.25, 0.25, 0.25], ["Se", "24e", 0.2358, 0, 0]], "relaxed_in": "r²SCAN", "starting_structure": "a calculated one from the Materials Project"}, "ground_state": {"method": "r²SCAN", "program": "dft", "energy_above_hull_meV_per_atom": 88}, "notes_on_the_results": {"notes": ["By their coarse meshes of k-points, the list's energies can be several meV off.", "The magnetic order is undecided, since the lowest states are too close to rank with confidence. One of them has opposed spins and no net moment, and the values are for another. Spins are opposed in 2/3 of the Co2–Co2 pairs at 2.54 Å and in 2/3 at 3.60 Å.", "This is the lowest state found from 33 collinear starts. The list's distances and energies, per Co, are from rougher runs with fewer k-points, on the structure relaxed from parallel spins. With the two compared states relaxed and with the full k-points, this state lies 26 meV per Co below the state that parallel spins led to. Some spins of a parallel start turned over by themselves, so there is no relaxed parallel state to compare with. The list leaves out further states, from −16.2 up.", "In its magnetic order, a distortion strains the crystal by up to 0.5% and shifts atoms by up to 0.02 Å, which is averaged out in the structure that is given. Before that averaging, Co1 has 6 Se (2 at 2.43 and 4 at 2.47 Å); half of Co2 has 4 Se (1 at 2.31 and 3 at 2.33 Å) and half has 4 Se (1 at 2.30, 2 at 2.32 and 1 at 2.35 Å)."]}}